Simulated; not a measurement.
{"formula": "NaInO2", "space_group": "R-3m", "property": "band gap", "method": {"name": "HSE06, without phonons or spin–orbit coupling, but for the values that name the coupling", "program": "dft", "known_error": "In our tests on 31 oxides and halides of Zn, Cd, Ga, In, Ge, Sn or Sb, HSE06's gap was nearly always narrower than the measured one, by 0.55 eV on average."}, "notes": ["Coordinates of k are in the reciprocal axes of the conventional cell."], "caution": "The crystal's structure or ground state is in some doubt; see the notes after the results.", "values": {"band_gap_eV": 3.59, "gap_type": "indirect", "valence_top_at": "zone-boundary point k = (0, 0, 1.5)", "conduction_bottom_at": "Γ", "least_direct_gap_eV": 3.67, "least_direct_gap_at": "Γ", "band_gap_with_spin_orbit_eV": 3.59}, "measured": ["The measured optical gap is 3.85 eV, from a Tauc plot, at an unstated temperature, by diffuse reflectance, on a powder, taken here to be of the form with space group R-3m (Xiong et al., arXiv:2102.01154, 2021).", "A measured optical gap includes the effect of vibrations, which usually narrow it, by as much as 1 eV in the widest gaps. The exciton's binding lowers it too, and only some calculations include that. It can lie above a calculated one where the gap is indirect or forbidden, or where it is read from a Tauc plot, which depends on the kind of transition that is assumed.", "Measured: band gap 3.9 eV (powder).", "Measured: band gap 3.9 eV (rhombohedral delafossite, powder, diffuse reflectance spectroscopy).", "Measured: band gap 3.85 eV (powder, diffuse reflectance)."], "structure": {"cell": {"a": 3.241, "c": 16.317}, "sites": [["Na", "3a", 0, 0, 0], ["In", "3b", 0, 0, 0.5], ["O", "6c", 0, 0, 0.2381]], "relaxed_in": "r²SCAN", "starting_structure": "a calculated one from the Materials Project"}, "ground_state": {"method": "r²SCAN", "program": "dft", "energy_above_hull_meV_per_atom": 0, "band_gap_eV": 2.69, "magnetic_order": "none"}, "notes_on_the_results": {"notes": ["Spin–orbit coupling doesn't change the gap in r²SCAN on this structure, and so is taken not to change HSE06's.", "The remaining notes are on the crystal's structure and ground state.", "Learned potentials relaxed some other structures of this formula and put them higher, and DFT didn't calculate them, so one may still be lower."]}, "run_times": {"this_property": ["HSE06 single point with band energies (4 atoms, 196 k-points, bands at 3 k-points): 6 s on 16 vCPUs (AMD EPYC).", "r²SCAN+SOC single point with band energies (4 atoms, 196 k-points, with a search for the band edges over many further k-points): 8 s on 4 vCPUs (AMD EPYC).", "Together these used 2.1 vCPU-minutes.", "Of these, the runs added for a study of the band edges with spin–orbit coupling (methods run: r²SCAN+SOC) used 32 vCPU-seconds.", "A calculation may also rest on runs that weren't added for it."]}}